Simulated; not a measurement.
{"material": "amorphous SiO₂/largely crystalline HfO₂ with an oxide layer of 50% Hg and 50% Zr", "family": "dipole layers between amorphous silica and largely crystalline hafnia", "design": {"dopant": "Zr", "codopant": "Hg", "share": 50}, "added_cations_1e14_per_cm2": {"Hg": 3.63, "Zr": 3.63}, "method": "Learned potentials made this structure. NEP89 quenched the two films, and PET-MAD relaxed them, and then, with every mass set to 25 u, melted the middle of the stack at 5000 K, held it at 3200 K for 4.5 ps, cooled it to 1400 K in 9 ps and then to 100 K, and relaxed it. r²SCAN at 500 eV (PAW, Γ point, dipole correction) then relaxed it for up to 12 steps, towards 0.12 eV/Å. Atoms tagged 0 stayed where the potentials put them, and those tagged 2 moved as one body. The undoped stacks' and crystalline oxides' values were calculated beforehand in the DFT code, with the same PAW files. A threshold shift is the vacuum step of a blank, which is the same stack with a layer of HfO₂, less this stack's.", "check_against_measurements": "This method missed its check: for six elements, differences between mean shifts were 0.32 V off, where 0.25 was allowed and predicting no change gives 0.44. That supports a large change's direction, and not its size. The other quantities are unchecked. No measured shift was compared for Hg. No measured shift was compared for Zr.", "limits": "There is no silicon channel, gate metal or fixed charge, and the layer was put at the interface by hand. The potentials have no explicit long-range electrostatics. PET-MAD's energies favour large dipoles more than r²SCAN's do, so it probably exaggerates differences between layers. The slab's free faces can set its gap. The melt's height is fixed by an assumed volume for each oxide, which the added thickness mostly repeats.", "note": "This is one small glass. Its step scatters from glass to glass by 0.6 to 1.2 V, depending on the layer, so only the mean of many is a prediction. A state's shares are as the DFT code divides it among the atoms, and another division would give other shares.", "zero_of_the_shifts": "The blank only adds HfO₂ to HfO₂, which should shift nothing, yet its vacuum step lies 0.26 ± 0.05 V from that of the stack with no layer, for an unknown cause. So the zero of these shifts is unsure by about that much, and those from the blank were mostly more negative than the measured ones.", "r2SCAN": {"vacuum_step_hafnia_less_silica_eV": -0.543, "slab_gap_eV": 0.773, "highest_filled_state_shares": {"Si": 0.0, "O": 0.95, "Hf": 0.04, "Zr": 0.0, "Hg": 0.01}, "lowest_empty_state_shares": {"Si": 0.01, "O": 0.49, "Hf": 0.01, "Zr": 0.02, "Hg": 0.48}, "threshold_shift_V": -0.078, "largest_force_left_eV_per_angstrom": 0.84, "dopants": {"Hg": {"effective_coordination_number": 2.71, "oxygen_bond_angstrom": 2.181, "share_of_its_oxygens_on_Si": 0.45, "share_of_its_oxygens_on_Hf": 0.36}, "Zr": {"effective_coordination_number": 5.02, "oxygen_bond_angstrom": 2.064, "share_of_its_oxygens_on_Si": 0.33, "share_of_its_oxygens_on_Hf": 0.56}}, "Si_O_Si_bridges": 44, "oxygens_on_one_Si": 8, "O_O_bonds": 0}, "structure_from_the_learned_potentials": {"cell_angstrom": [10.5, 10.5, 30.0], "elements": "Si O O Si Si O O O O Si O O O Si O Si O Si O O O O Si O Si Si Si Si O O Si O O O Si Si Si Si O O O O Si O O O Si O O O O O O O O Si O O O O O O O O O Si O Si O Si O Si O O O Hf O O Hf O Hf Hf Hf O O Hf Hf O Hf O O O Hf O Hf O O O O O Hf Hf O O Hf O Hf O O O O O O Hf Hf O O Hf O O O O O Hf O Hf O O O Hf O Hf O O O Hf Hf O O Hf O O O O O O Zr Zr O O Hg Zr Zr O O O O O Hg O O Hg Hg O", "tags": "01111010111010101101110001110011001101001000010100111111110111100010000121221121212121122221121111212221221111211112212212112222221221121211212111111111111111111111", "positions_angstrom": [[6.169, 8.598, 8.858], [0.393, 10.219, 12.138], [10.211, 3.202, 10.055], [0.895, 9.031, 11.133], [5.548, 4.409, 13.013], [3.147, 6.063, 7.099], [1.935, 5.112, 11.862], [7.966, 6.501, 6.355], [5.265, 8.37, 10.17], [8.049, 5.698, 12.095], [9.816, 0.366, 14.607], [3.481, 0.656, 8.518], [4.193, 5.112, 13.545], [1.668, 5.991, 7.789], [4.462, 8.666, 12.589], [1.436, 3.488, 6.49], [2.462, 9.574, 13.794], [2.91, 0.641, 13.662], [7.749, 8.847, 9.049], [0.586, 3.227, 15.938], [5.151, 1.17, 10.516], [2.524, 9.224, 10.73], [9.06, 3.06, 6.835], [9.16, 4.525, 7.48], [2.323, 1.757, 8.706], [9.27, 2.836, 11.333], [2.654, 5.478, 13.319], [1.979, 6.424, 10.89], [2.502, 4.258, 5.476], [5.231, 5.897, 5.699], [8.882, 7.884, 9.785], [6.445, 3.845, 14.234], [0.892, 1.212, 9.228], [1.892, 6.64, 9.269], [3.945, 8.376, 11.082], [0.108, 0.852, 13.304], [6.396, 6.218, 6.842], [3.478, 8.312, 13.867], [6.425, 4.864, 7.78], [9.197, 1.808, 7.869], [5.995, 1.943, 16.446], [5.918, 7.503, 7.698], [6.14, 3.351, 7.203], [2.119, 2.193, 7.154], [5.834, 2.175, 8.272], [3.032, 2.665, 9.943], [3.899, 4.96, 6.126], [2.495, 7.047, 13.642], [10.445, 3.09, 5.895], [4.702, 3.563, 6.454], [4.392, 8.002, 15.132], [3.257, 1.25, 12.203], [0.909, 7.453, 11.563], [9.905, 2.227, 12.697], [3.527, 6.823, 11.082], [4.064, 2.187, 11.179], [4.93, 3.344, 11.909], [8.761, 1.41, 10.535], [7.493, 2.953, 6.32], [1.78, 4.687, 14.405], [6.428, 5.582, 12.255], [10.14, 8.919, 10.046], [1.503, 1.412, 13.961], [9.209, 6.753, 8.686], [0.376, 6.528, 6.868], [5.028, 0.92, 8.937], [8.363, 6.979, 11.072], [9.854, 1.72, 9.351], [5.696, 10.062, 8.437], [9.309, 6.097, 7.238], [1.32, 4.409, 7.849], [2.026, 4.039, 15.896], [7.286, 10.154, 22.706], [3.717, 9.097, 19.1], [2.032, 2.419, 24.471], [5.536, 3.79, 22.996], [10.402, 0.876, 18.429], [0.236, 8.925, 18.998], [3.788, 6.374, 24.099], [2.001, 8.724, 20.933], [2.036, 3.789, 22.998], [5.569, 10.162, 19.23], [9.035, 9.04, 22.999], [2.203, 8.638, 17.123], [5.538, 5.228, 24.522], [7.281, 2.224, 20.329], [0.324, 7.459, 20.393], [7.284, 7.628, 22.514], [0.288, 6.375, 24.099], [0.283, 7.627, 22.514], [9.036, 7.67, 24.472], [5.528, 8.833, 20.891], [1.858, 10.106, 18.589], [5.538, 10.479, 24.521], [1.868, 4.84, 19.008], [5.578, 3.583, 20.787], [9.04, 6.285, 20.687], [8.995, 3.582, 20.809], [2.033, 7.669, 24.474], [1.96, 0.776, 16.914], [2.035, 9.039, 23.0], [7.288, 6.375, 24.098], [3.78, 7.627, 22.515], [8.833, 5.963, 13.486], [0.286, 1.126, 24.096], [0.286, 10.153, 22.708], [0.269, 2.16, 20.317], [7.308, 6.09, 18.894], [3.718, 3.843, 19.0], [0.247, 3.576, 18.876], [0.282, 2.377, 22.512], [5.482, 6.302, 20.67], [0.17, 6.125, 18.814], [9.006, 4.921, 19.137], [7.253, 7.392, 20.44], [9.036, 10.478, 24.522], [3.779, 2.377, 22.513], [5.542, 4.947, 19.053], [0.288, 4.904, 22.709], [2.037, 10.478, 24.523], [1.97, 3.507, 20.857], [5.533, 2.42, 24.467], [4.154, 6.578, 18.549], [3.774, 7.529, 20.419], [2.039, 5.227, 24.524], [3.786, 1.126, 24.097], [9.033, 2.42, 24.468], [3.786, 4.904, 22.709], [5.534, 7.67, 24.47], [9.036, 3.791, 22.996], [5.52, 1.093, 20.684], [7.287, 1.127, 24.095], [3.785, 10.153, 22.709], [9.058, 1.035, 20.606], [7.305, 3.566, 18.764], [5.535, 9.041, 22.998], [3.769, 2.288, 20.324], [7.281, 2.379, 22.512], [7.277, 0.795, 18.827], [8.922, 10.015, 19.173], [9.037, 5.229, 24.522], [9.008, 8.796, 20.87], [7.287, 4.906, 22.706], [2.126, 6.269, 20.412], [8.682, 2.327, 16.348], [5.155, 9.796, 17.144], [6.993, 3.686, 16.233], [4.05, 1.371, 16.568], [2.068, 5.156, 17.03], [5.681, 4.822, 17.038], [9.758, 4.563, 14.727], [3.988, 8.07, 17.124], [10.395, 1.332, 16.369], [8.421, 4.164, 11.606], [4.136, 0.77, 14.654], [7.204, 8.79, 18.98], [4.082, 1.136, 18.636], [1.979, 1.042, 20.153], [7.04, 8.606, 14.272], [8.951, 9.478, 16.996], [3.295, 3.092, 15.963], [8.775, 7.389, 16.782], [7.262, 0.161, 16.163], [8.683, 5.289, 16.771]]}, "structure_after_r2SCAN": {"cell_angstrom": [10.5, 10.5, 30.0], "elements": "Si O O Si Si O O O O Si O O O Si O Si O Si O O O O Si O Si Si Si Si O O Si O O O Si Si Si Si O O O O Si O O O Si O O O O O O O O Si O O O O O O O O O Si O Si O Si O Si O O O Hf O O Hf O Hf Hf Hf O O Hf Hf O Hf O O O Hf O Hf O O O O O Hf Hf O O Hf O Hf O O O O O O Hf Hf O O Hf O O O O O Hf O Hf O O O Hf O Hf O O O Hf Hf O O Hf O O O O O O Zr Zr O O Hg Zr Zr O O O O O Hg O O Hg Hg O", "tags": "01111010111010101101110001110011001101001000010100111111110111100010000121221121212121122221121111212221221111211112212212112222221221121211212111111111111111111111", "positions_angstrom": [[6.169, 8.598, 8.858], [0.224, 10.274, 12.138], [10.171, 3.21, 10.058], [0.806, 9.098, 11.142], [5.385, 4.497, 12.997], [3.147, 6.063, 7.099], [1.812, 5.149, 11.818], [7.966, 6.501, 6.355], [5.219, 8.412, 10.178], [7.883, 5.715, 12.012], [9.628, 0.536, 14.638], [3.481, 0.656, 8.518], [3.998, 5.155, 13.512], [1.668, 5.991, 7.789], [4.329, 8.701, 12.639], [1.436, 3.488, 6.49], [2.23, 9.63, 13.675], [2.701, 0.704, 13.583], [7.749, 8.847, 9.049], [0.12, 3.323, 15.832], [5.118, 1.185, 10.521], [2.452, 9.286, 10.752], [9.06, 3.06, 6.835], [9.16, 4.525, 7.48], [2.323, 1.757, 8.706], [9.137, 2.866, 11.269], [2.45, 5.478, 13.308], [1.908, 6.477, 10.883], [2.502, 4.258, 5.476], [5.231, 5.897, 5.699], [8.864, 7.884, 9.773], [6.249, 4.03, 14.278], [0.892, 1.212, 9.228], [1.892, 6.64, 9.269], [3.881, 8.433, 11.068], [-0.085, 0.938, 13.292], [6.396, 6.218, 6.842], [3.187, 8.343, 13.804], [6.425, 4.864, 7.78], [9.197, 1.808, 7.869], [5.494, 2.136, 16.346], [5.918, 7.503, 7.698], [6.14, 3.351, 7.203], [2.119, 2.193, 7.154], [5.834, 2.175, 8.272], [3.018, 2.69, 9.92], [3.899, 4.96, 6.126], [2.275, 7.053, 13.644], [10.445, 3.09, 5.895], [4.702, 3.563, 6.454], [4.007, 8.182, 15.182], [3.204, 1.25, 12.163], [0.839, 7.513, 11.55], [9.689, 2.284, 12.678], [3.45, 6.889, 11.133], [4.023, 2.208, 11.162], [4.85, 3.356, 11.932], [8.696, 1.422, 10.478], [7.493, 2.953, 6.32], [1.518, 4.745, 14.371], [6.26, 5.62, 12.174], [10.096, 8.952, 10.023], [1.336, 1.514, 13.845], [9.209, 6.753, 8.686], [0.376, 6.528, 6.868], [5.028, 0.92, 8.937], [8.261, 6.992, 11.022], [9.854, 1.72, 9.351], [5.696, 10.062, 8.437], [9.309, 6.097, 7.238], [1.32, 4.409, 7.849], [1.565, 4.167, 15.896], [6.584, 10.425, 22.708], [3.086, 9.331, 19.117], [1.33, 2.69, 24.474], [4.835, 4.061, 22.998], [9.822, 0.956, 18.492], [-0.593, 8.982, 18.929], [3.086, 6.645, 24.101], [1.223, 9.048, 20.767], [1.334, 4.06, 23.0], [4.914, 10.399, 19.305], [8.334, 9.311, 23.001], [1.502, 8.815, 17.207], [4.837, 5.499, 24.524], [6.606, 2.471, 20.363], [-0.405, 7.612, 20.424], [6.583, 7.899, 22.517], [-0.414, 6.646, 24.101], [-0.419, 7.898, 22.516], [8.334, 7.941, 24.474], [4.847, 9.041, 20.891], [1.103, 10.111, 18.837], [4.836, 10.75, 24.524], [1.16, 5.026, 19.026], [4.929, 3.813, 20.745], [8.329, 6.496, 20.702], [8.304, 3.805, 20.8], [1.331, 7.94, 24.476], [1.442, 0.944, 17.037], [1.333, 9.31, 23.002], [6.586, 6.646, 24.1], [3.079, 7.898, 22.518], [8.649, 5.989, 13.404], [-0.416, 1.397, 24.098], [-0.416, 10.424, 22.71], [-0.373, 2.382, 20.351], [6.619, 6.315, 18.899], [3.036, 4.126, 19.044], [-0.442, 3.726, 18.848], [-0.42, 2.648, 22.514], [4.775, 6.506, 20.671], [-0.521, 6.282, 18.833], [8.316, 5.124, 19.167], [6.547, 7.612, 20.466], [8.334, 10.749, 24.524], [3.078, 2.648, 22.515], [4.867, 5.158, 19.032], [-0.414, 5.175, 22.711], [1.335, 10.748, 24.525], [1.259, 3.75, 20.84], [4.832, 2.691, 24.47], [3.529, 6.827, 18.522], [3.123, 7.72, 20.439], [1.337, 5.498, 24.526], [3.085, 1.397, 24.099], [8.331, 2.691, 24.47], [3.084, 5.174, 22.711], [4.832, 7.94, 24.472], [8.334, 4.062, 22.998], [4.89, 1.292, 20.77], [6.585, 1.397, 24.097], [3.084, 10.424, 22.711], [8.391, 1.259, 20.614], [6.653, 3.772, 18.717], [4.834, 9.312, 23.0], [3.133, 2.558, 20.358], [6.58, 2.65, 22.514], [6.619, 1.027, 18.821], [8.247, 10.23, 19.265], [8.335, 5.5, 24.524], [8.313, 9.02, 20.892], [6.585, 5.177, 22.708], [1.45, 6.518, 20.398], [8.215, 2.481, 16.518], [4.463, 10.044, 17.173], [6.529, 3.987, 16.342], [3.443, 1.453, 16.665], [1.441, 5.276, 17.023], [5.037, 4.968, 16.993], [9.384, 4.603, 14.663], [3.31, 8.314, 17.19], [9.999, 1.459, 16.456], [8.241, 4.178, 11.494], [3.836, 0.809, 14.694], [6.54, 9.021, 18.984], [3.668, 1.525, 18.664], [1.384, 1.292, 20.104], [5.61, 9.737, 14.674], [8.286, 9.732, 16.934], [2.808, 3.196, 16.037], [8.062, 7.597, 16.818], [6.894, 0.688, 16.477], [8.029, 5.518, 16.788]]}, "run_times": ["melt and quench of 2 cells with the learned potential PET-MAD, 64 runs (164 atoms): 2,432 to 6,068 s each on 4 vCPUs (AMD EPYC, Intel Xeon).", "r²SCAN relaxation, 117 runs (164 atoms): 139 to 2,108 s each on 16 vCPUs (AMD EPYC, Intel Xeon).", "HSE06 single point, 2 runs (164 atoms): 415 to 482 s each on 16 vCPUs (AMD EPYC)."]}